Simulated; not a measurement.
{"formula": "Rb4CaMn3F12", "space_group": "Im-3m", "property": "electric field gradients and quadrupole couplings", "method": {"name": "r²SCAN+U (U = 1.7 eV on Mn)", "program": "dft", "known_error": "In our tests on 74 crystals, none a known magnet or with a U, 83 quadrupole couplings lay typically 10% from the measured ones, but small ones can be far off, and in four salts with nearly degenerate d orbitals Fe's Mössbauer splittings were mostly 1.6 to 3 times too large."}, "notes": ["The gradients are for atoms at rest. Vzz is the tensor's principal value of largest size. A coupling is the size of eQVzz/h, for the isotope's tabulated quadrupole moment Q (Stone, IAEA, INDC(NDS)-0833, 2021). A site's number counts its element's sites in the structure's order.", "The gradients are those of the magnetic state, whose order, uneven filling of the orbitals or slight distortion can give a site a gradient or an asymmetry that the structure's symmetry forbids. Where it makes a site's atoms differ, the largest is given. An NQR line leaves out the hyperfine field of that order, which would split it.", "The remaining notes are on the crystal's structure and ground state.", "In our tests on five chlorides and bromides, the gap in r²SCAN with a U was up to 1.5 eV too narrow. We have tested no fluoride, whose gap may be several eV too narrow.", "r²SCAN+U can choose the wrong magnetic order, or give one to a crystal that really has none."], "structure": {"cell": {"a": 8.587}, "sites": [["Rb", "8c", 0.25, 0.25, 0.25], ["Ca", "2a", 0, 0, 0], ["Mn", "6b", 0, 0.5, 0.5], ["F", "12d", 0.25, 0, 0.5], ["F", "12e", 0.2574, 0, 0]], "relaxed_in": "r²SCAN+U (U = 1.7 eV on Mn)", "starting_structure": "a calculated one from the Alexandria database"}, "values": {"sites": {"Rb": {"Vzz_1e21_V_per_m2": 1.47, "asymmetry": 0.0, "isotope": "87Rb", "quadrupole_coupling_size_MHz": 4.75, "highest_NQR_line_MHz": 2.38}, "Ca": {"Vzz_1e21_V_per_m2": 0.0}, "Mn": {"Vzz_1e21_V_per_m2": -1.87, "asymmetry": 0.0, "Vzz_axis": "along ⟨100⟩ (towards a neighbouring F)", "isotope": "55Mn", "quadrupole_coupling_size_MHz": 14.9, "highest_NQR_line_MHz": 4.47}, "F1": {"Vzz_1e21_V_per_m2": 6.16, "asymmetry": 0.0}, "F2": {"Vzz_1e21_V_per_m2": 3.51, "asymmetry": 0.0}}}, "ground_state": {"method": "r²SCAN+U", "program": "dft", "energy_above_hull_meV_per_atom": 2, "magnetic_order": "antiferromagnetic"}, "notes_on_the_results": {"notes": ["Among the atoms of Mn, Vzz lies along 3 different directions.", "By Löwdin's projections, Mn's d orbitals hold 5.20 electrons, and dxy + dx²−y² − (dxz + dyz)/2 − dz² is −0.01, with z along the axis of Vzz. These counts move charge from anions to cations, so they compare only between sites with like neighbours, and to about 0.03 electron. A positive imbalance makes Vzz more positive, but uneven p orbitals, which aren't counted, often outweigh it."]}, "run_times": {"this_property": ["r²SCAN+U single point with electric field gradients (40 atoms, 54 k-points, spin-polarised): 21 s on 16 vCPUs (Intel Xeon).", "r²SCAN+U single point (40 atoms, 54 k-points, spin-polarised): 24 s on 16 vCPUs (Intel Xeon).", "Together these used 12 vCPU-minutes."]}}